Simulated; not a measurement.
{"formula": "Sr2Co2O5", "space_group": "Ima2", "property": "relaxed structure and ground state", "method": {"name": "LDA", "program": "dft", "in_general": "The crystal is relaxed with density functional theory in a plane-wave PAW code, using LDA, the local density approximation, with spin. DFT starts from a learned potential's guess (PET-MAD or PET-OMat) where that lies near the starting structure, and from the starting structure too where the guess goes far. A few collinear magnetic orders are tried wherever a moment survives, and the relaxation keeps the starting symmetry unless such an order lowers it. All this is at 0 K, for perfectly ordered crystals, without zero-point energy, spin–orbit coupling, a Hubbard U or long-range dispersion forces.", "caveats": ["The ground state's runs didn't search the filling of the open d or f shell, so a state of lower energy, perhaps with a gap, may have been missed.", "Its PAW files were made for PBE, and in tests two programs' LDA formation energies typically differed by 0.01 eV per atom, and by 0.02 in oxides."]}, "structure": {"cell": {"a": 15.386, "b": 5.326, "c": 5.288}, "sites": [["Sr", "8c", 0.1099, 0.0071, 0], ["Co", "4a", 0, 0, 0.5], ["Co", "4b", 0.25, 0.5653, 0.0308], ["O", "4b", 0.25, 0.6468, 0.3541], ["O", "8c", 0.004, 0.7487, 0.2504], ["O", "8c", 0.1393, 0.0311, 0.4865]], "relaxed_in": "LDA", "starting_structure": "a measured one from the Crystallography Open Database", "before_relaxation": {"space_group": "Ima2", "cell": {"a": 15.778, "b": 5.574, "c": 5.47}, "sites": [["Sr", "8c", 0.1116, 0.0102, 0], ["Co", "4a", 0, 0, 0.496], ["Co", "4b", 0.25, 0.563, 0.02], ["O", "4b", 0.25, 0.6284, 0.372], ["O", "8c", 0.0055, 0.7456, 0.249], ["O", "8c", 0.1425, 0.0376, 0.504]]}}, "values": {"volume_Å3_per_atom": 12.04, "density_g_per_cm3": 5.72, "formation_energy_eV_per_atom": -2.106, "band_gap_eV": 0.0, "magnetic_order": "ferrimagnetic", "net_spin_moment_μB_per_formula_unit": 0.19, "largest_atomic_spin_moment_μB": 1.65}, "measured": ["Measured at an unlisted temperature: a = 15.778 Å, b = 5.574 Å and c = 5.470 Å (Solid State Sciences 10, 1924, 2008; COD 1528661). The relaxed volume is 9.9% smaller. In the measured cell, the relaxed fractional coordinates put every atom within 0.13 Å of its measured place."], "notes_on_the_results": {"notes": ["Relaxed Sr₂Co₂O₅: space group Ima2, 18 atoms in the primitive cell, 12.04 Å³ per atom, 5.72 g/cm³", "Neighbours: Sr has 9 O at 2.43 to 2.90 Å [1 more O at 3.44 Å]. Co1 has 6 O (2 at 1.87, 2 at 1.88 and 2 at 2.15 Å) [CoO₆ octahedron, uneven bonds]. Co2 has 4 O (1 at 1.76, 2 at 1.79 and 1 at 1.80 Å) [CoO₄, with angles of 100, 101, 107 and 143°]. O1 has 2 Co at 1.76 and 1.80 Å (136° apart) and 2 Sr at 2.43 Å. O2 has 2 Co at 1.87 and 1.88 Å (176° apart) and 4 Sr at 2.50 to 2.55 Å. O3 has 2 Co at 1.79 and 2.15 Å (157° apart) and 4 Sr at 2.50 to 2.90 Å. The shortest Sr–Co distance is 3.12 Å, Co–Co 3.30 Å and Sr–Sr 3.38 Å.", "Formation energy: −2.106 eV per atom, from fcc Sr (space group Fm-3m), ferromagnetic hcp Co (space group P6_3/mmc) and O₂ molecules.", "Magnetism: ferrimagnetic, with a net moment of 0.19 μB per formula unit (μ₀M = 0.020 T). Spins are parallel out to 3.75 Å, and opposed in all of the Co1–Co2 pairs at 3.87 Å and in none of the Co2–Co2 pairs at 4.27 Å. The pairs that O bridges at over 140° are Co–O–Co at 3.75 Å (176°), all parallel; and Co–O–Co at 3.87 Å (157°), all opposed. The moments within atomic spheres, whose radii are about 0.4 of each atom's shortest bond and so grow with it, are Co1 1.65, Co2 −1.32, O1 −0.17, O2 0.12, O3 −0.06 μB.", "This is the lowest state found from 16 collinear starts. On the structure relaxed from parallel spins, rougher runs with fewer k-points give the states these energies in meV per Co, by the share of pairs that are opposed: this order (none of Co2–Co2 at 3.33 Å, none of Co1–Co1 at 3.78 Å and all of Co1–Co2 at 3.80 Å), −50; none of Co2–Co2 at 3.33 Å, none of Co1–Co1 at 3.78 Å and half of Co1–Co2 at 3.80 Å, −21; parallel, 0; all of Co2–Co2 at 3.33 Å, all of Co1–Co1 at 3.78 Å and all of Co1–Co2 at 3.80 Å, +81. With each relaxed and with the full k-points, this state lies 56 meV per Co below parallel spins. The list leaves out further states, from +13.8 up.", "Band gap (LDA): none, so it is a metal. The density of states at the Fermi level, averaged over about 0.1 eV, is 0.51 per eV per atom. Its spin polarisation is 34%, in favour of the minority spin."]}, "run_times": {"this_calculation": ["LDA single point, 10 runs: from 22 s (18 atoms, 120 k-points, light settings) to 1.7 min (36 atoms, 36 k-points, spin-polarised, light settings) on 4 vCPUs (Intel Xeon), summing to 8.0 min.", "LDA single point, 7 runs (spin-polarised): from 11 s (18 atoms, 72 k-points, light settings) to 54 s (36 atoms, 64 k-points, light settings) on 16 vCPUs, summing to 3.7 min.", "LDA relaxation, 2 runs (18 atoms, 200 k-points, spin-polarised): 22 s (6 steps) and 40 s (9 steps) on 16 vCPUs (AMD EPYC).", "LDA single point, 2 runs (spin-polarised, light settings): 38 s (36 atoms, 60 k-points) and 54 s (18 atoms, 120 k-points) on 16 vCPUs.", "LDA single point (18 atoms, 120 k-points, spin-polarised, light settings): 1.8 min on 4 vCPUs (Intel Xeon).", "LDA relaxation, with its SCF unconverged (36 atoms, 100 k-points, spin-polarised, 3 steps): 12 min on 16 vCPUs (AMD EPYC).", "LDA relaxation (36 atoms, 100 k-points, spin-polarised, 10 steps): 57 min on 16 vCPUs (AMD EPYC).", "LDA single point with band energies (18 atoms, 392 k-points, bands at 184 k-points, spin-polarised): 60 s on 16 vCPUs (Intel Xeon).", "Together these used 21 vCPU-hours."]}}